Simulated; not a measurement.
{"molecule": "Ta(NH2)2", "what": "How diamidotantalum ionises, takes up an electron and breaks into ions, in the gas", "formula": "H4N2Ta", "ligands": {"NH2": "amido"}, "about": "Each species is calculated as one molecule in vacuum, in its lowest form found. Molecules are chosen to fill series, and some have never been made.", "series": ["The ions of M(NH2)2, in the gas", "The ions of Ta(NH2)X, in the gas", "The ions of TaX2, in the gas", "The ions of TaF₂₋ₙ(NH2)ₙ, in the gas", "The ions of TaCl₂₋ₙ(NH2)ₙ, in the gas", "The ions of Ta(NH2)ₙ, in the gas", "Ions by the loss of NH2 from M(NH2)2, in the gas", "Ions by the loss of NH2 from Ta(NH2)X, in the gas", "Ions by the loss of X from Ta(NH2)X, in the gas", "Ions by the loss of X from TaX2, in the gas", "Ions by the loss of NH2 from Ta(NH2)ₙ, in the gas"], "method": {"program": "PySCF 2.15.1, with density fitting. Our own code converges most of its orbitals, by direct minimisation, moves the atoms, and does some of its sums in a faster order.", "structures": "Relaxed in ωB97X-D3(BJ) and def2-TZVP (def2-SVP on C and H past 12 atoms), with core potentials beyond Kr, and with diffuse s and p functions for an anion. Differences of its forces gave the harmonic vibrations. Hirshfeld's charges and spins rest on spherical, spin-restricted Hartree–Fock atoms in their ground configurations, with fractional fillings.", "search": "A neutral's shapes, conformers and spins were searched with the learned potential OrbMol-v2, and then with DFT. Each ion was relaxed in its likely spins, first in def2-SVP, from the neutral's structure, from forms that the potential proposed and, with up to 8 atoms, from stretched and bent ones. It's the lowest form that any start reached, even if its bonds changed. Other isomers weren't searched for, and may lie lower.", "energies": "Differences of single points on those structures, with all electrons and scalar relativity (X2C), in x2c-TZVPPall with diffuse s, p and d functions (on H, x2c-TZVPall with a diffuse s). Each electronic state is the lowest found in ωB97X-D3(BJ), and the other methods start from it. Open shells are unrestricted, and so is a singlet where that was found to lower it. The main method is ωB97M-V, whose VV10 term is added after convergence, and B2GP-PLYP is a double hybrid. Each species has the spin that is lowest in ωB97M-V, unless all three other functionals put another lower. PBE0, and r²SCAN more so, tend to spread a hole or an extra electron too widely, which makes such ions too stable. An anion counts only if it holds its electron, in ωB97M-V and at its own structure, since the energy of one that doesn't depends on the basis.", "CCSD(T)": "On BHandHLYP's determinant of the same state, in x2c-QZVPPall with diffuse s to f functions (on H, x2c-TZVPPall with diffuse s and p). The empty orbitals are cut to the natural ones with fillings over about 10⁻⁴, and MP2 adds the rest. The valence is correlated, with the outer core of groups 1 to 12 and the filled d shell of groups 13 and 14. It isn't extrapolated to a complete basis.", "shared_terms": "Every method's value includes the same spin–orbit shift, from two-component X2C with Boettger's screening, in a split-valence basis, with 30% exact and 70% non-collinear Slater exchange, whose spin part is scaled where a transition metal's spin would otherwise change. In tests that scaling itself lowered a state by up to 0.14 eV (2% of an ionisation energy), and which states had it isn't recorded. The shift can also miss much of a degenerate level's lowering, which matters most in small radicals of heavy metals. Adiabatic values and thresholds are for 0 K, with the same unscaled zero-point energies. Vertical ones have none. An affinity is positive where the anion lies below the neutral.", "neutrals_whose_search_was_refined_in_PBE0-D3(BJ)_in_dft": ["NH2"]}, "checks_against_measurements": ["On 24 measured vertical ionisation energies of transition metals' compounds (d⁰ and d¹⁰ halides and oxides, metallocenes and two carbonyls), ωB97M-V is off by a mean of 0.22 eV (2.3%), which passes the limit of 5% that was set beforehand, as do its trends. It had no case like this one, so this counts as unchecked.", "On 23 measured adiabatic ionisation energies of transition metals' compounds (small oxides, carbonyls, Cp compounds and three monofluorides), ωB97M-V is off by a mean of 0.22 eV (2.9%), which passes the limit of 5% that was set beforehand, as do its trends. It had no case like this one, so this counts as unchecked.", "On 36 measured adiabatic electron affinities of transition metals' compounds (mostly oxides and carbonyls, with only two halides), ωB97M-V is off by a mean of 0.20 eV (9.8%), which passes the limit of 12% that was set beforehand, as do its trends. It had no case like this one, so this counts as unchecked.", "On 14 measured vertical detachment energies (two thirds of them of metal halides' closed-shell anions), ωB97M-V is off by a mean of 0.13 eV (2.7%), but that is too few to judge. It gave no value for 1 more. Its mean signed error is -2.0%, and its largest is 0.22 eV. Its differences between related molecules are 17% off, and 5 of the 5 that are clearly not zero have the right sign. The other methods' mean errors are PBE0-D3(BJ) 11.1% on 14, r²SCAN-D4 15.0% on 14, B2GP-PLYP-D3(BJ) 5.4% on 14, CCSD(T) 1.2% on 14.", "On 16 measured thresholds of dissociative ionisation (of halomethanes, three hydrides and three carbonyls), ωB97M-V is off by a mean of 0.25 eV (2.1%), which passes the limit of 3% that was set beforehand, as do its trends. It had no case like this one, so this counts as unchecked.", "Vertical affinities and the other thresholds have no check of their own."], "check_of_the_search": "120 of these molecules, of up to 25 atoms, were drawn at random and calculated again from other starts, with twice the search. Of 63 main-group ones, 59 kept their ionisation energies and adiabatic affinity within 0.05 eV (about 0.5% of an ionisation energy), and in 1 a value changed by over 0.2 eV or only one search found the ion. Of 57 with a transition metal, 54 kept their ionisation energies and adiabatic affinity within 0.05 eV (about 0.5% of an ionisation energy), and in none a value changed by over 0.2 eV or only one search found the ion.", "check_in_a_second_code": "Psi4 1.11 repeated ωB97M-V's single points for 56 small molecules drawn at random, from its own first guess and with no search for the electronic state. Of 99 adiabatic ionisation energies and affinities, 88 agree within 0.02 eV (about 0.2% of an ionisation energy, or 1% of an affinity), and 9 differ by over 0.1 eV. In 8 of those Psi4's total energies are the higher, as they would be if it stopped in a higher state. The median difference is 0.3 meV. ", "doubts": ["Some of these results are doubtful; see the notes after them."], "ionisation": {"vertical_ionisation_energy": {"eV": {"ωB97M-V": 6.67, "PBE0-D3(BJ)": 6.42, "r²SCAN-D4": 6.39, "B2GP-PLYP-D3(BJ)": 6.54, "CCSD(T)": 6.65}, "agreement": "They agree on its sign, and span 0.28 eV (4% of ωB97M-V's).", "of_which_eV": {"spin–orbit": 0.07}}, "adiabatic_ionisation_energy": {"eV": {"ωB97M-V": 6.5, "PBE0-D3(BJ)": 6.23, "r²SCAN-D4": 6.21, "B2GP-PLYP-D3(BJ)": 6.39, "CCSD(T)": 6.52}, "agreement": "They agree on its sign, and span 0.31 eV (5% of ωB97M-V's).", "of_which_eV": {"zero-point": 0.03, "spin–orbit": 0.08}}, "the_ion's_relaxation_from_the_neutral's_structure_in_ωB97M-V_eV": -0.21, "the_orbital_that_is_emptied_in_ωB97M-V": {"percent_on": {"Ta 6s": 60, "Ta 5d": 34}, "rms_radius_Å": 1.8, "without_that_electron_it_is_a": "triplet"}}, "attachment": {"vertical_electron_affinity": {"eV": {"ωB97M-V": 0.08, "PBE0-D3(BJ)": 0.19, "r²SCAN-D4": 0.1, "B2GP-PLYP-D3(BJ)": 0.0, "CCSD(T)": 0.17}, "agreement": "They leave its sign open, as one is within 0.05 eV of zero, and span 0.19 eV (238% of ωB97M-V's).", "of_which_eV": {"spin–orbit": -0.11}}, "adiabatic_electron_affinity": {"eV": {"ωB97M-V": 0.22, "PBE0-D3(BJ)": 0.26, "r²SCAN-D4": 0.16, "B2GP-PLYP-D3(BJ)": 0.16, "CCSD(T)": 0.33}, "agreement": "They agree on its sign, and span 0.17 eV (77% of ωB97M-V's).", "of_which_eV": {"zero-point": 0.08, "spin–orbit": -0.13}}, "anion's_vertical_detachment_energy": {"eV": {"ωB97M-V": 0.33, "PBE0-D3(BJ)": 0.39, "r²SCAN-D4": 0.25, "B2GP-PLYP-D3(BJ)": 0.33, "CCSD(T)": 0.43}, "agreement": "They agree on its sign, and span 0.18 eV (55% of ωB97M-V's).", "of_which_eV": {"spin–orbit": -0.17}}, "the_ion's_relaxation_from_the_neutral's_structure_in_ωB97M-V_eV": -0.09, "the_extra_electron's_orbital_in_the_relaxed_anion_in_ωB97M-V": {"percent_on": {"Ta 5d": 94}, "rms_radius_Å": 1.5, "without_that_electron_it_is_a": "doublet"}}, "breaking": {"a_threshold_is": "The least energy that an electron has to bring, for two parts at rest in their lowest forms. An ion can appear later than that, since no barrier or rate of breaking is calculated, and attachment happens only at the molecule's resonances, which aren't calculated either. A negative threshold means that the step gives out energy. To break a bond into neutrals or an ion pair, an electron usually has to excite the molecule first, which can take several eV more than the energy given. Only the breaks that are listed were calculated, and another, such as one within a ligand or the loss of H2 or HX, may need less.", "breaks": [{"parts": [{"species": "Ta(NH2)", "name": "amidotantalum", "spins": {"Ta(NH2)": "triplet", "Ta(NH2)⁺": "quartet", "Ta(NH2)⁻": "quartet"}, "in_ωB97M-V_eV": {"adiabatic ionisation energy": 7.0, "adiabatic electron affinity": 0.16}}, {"species": "NH2", "name": "amino radical", "spins": {"NH2": "doublet", "NH2⁺": "triplet", "NH2⁻": "singlet"}, "in_ωB97M-V_eV": {"adiabatic ionisation energy": 11.11, "adiabatic electron affinity": 0.67}}], "thresholds": [{"bond dissociation energy at 0 K": "Ta(NH2)2 → Ta(NH2) + NH2", "eV": {"ωB97M-V": 4.38, "PBE0-D3(BJ)": 4.32, "r²SCAN-D4": 4.29, "B2GP-PLYP-D3(BJ)": 4.46, "CCSD(T)": 4.37}, "agreement": "They agree on its sign, and span 0.17 eV (4% of ωB97M-V's).", "of_which_eV": {"zero-point": -0.16, "spin–orbit": -0.14}}, {"dissociative ionisation": "e⁻ + Ta(NH2)2 → Ta(NH2)⁺ + NH2 + 2 e⁻", "eV": {"ωB97M-V": 11.39, "PBE0-D3(BJ)": 11.08, "r²SCAN-D4": 11.07, "B2GP-PLYP-D3(BJ)": 11.34, "CCSD(T)": 11.37}, "agreement": "They agree on its sign, and span 0.32 eV (3% of ωB97M-V's).", "of_which_eV": {"zero-point": -0.16, "spin–orbit": 0.08}, "dissociation_energy_of_Ta(NH2)2⁺_into_these_in_ωB97M-V_eV": 4.89}, {"dissociative ionisation": "e⁻ + Ta(NH2)2 → Ta(NH2) + NH2⁺ + 2 e⁻", "eV": {"ωB97M-V": 15.49, "PBE0-D3(BJ)": 15.42, "r²SCAN-D4": 15.37, "B2GP-PLYP-D3(BJ)": 15.54, "CCSD(T)": 15.5}, "agreement": "They agree on its sign, and span 0.17 eV (1% of ωB97M-V's).", "of_which_eV": {"zero-point": -0.22, "spin–orbit": -0.14}, "dissociation_energy_of_Ta(NH2)2⁺_into_these_in_ωB97M-V_eV": 8.99}, {"dissociative attachment": "e⁻ + Ta(NH2)2 → Ta(NH2)⁻ + NH2", "eV": {"ωB97M-V": 4.22, "PBE0-D3(BJ)": 4.04, "r²SCAN-D4": 4.07, "B2GP-PLYP-D3(BJ)": 4.33, "CCSD(T)": 4.07}, "agreement": "They agree on its sign, and span 0.29 eV (7% of ωB97M-V's).", "of_which_eV": {"zero-point": -0.19, "spin–orbit": 0.12}, "dissociation_energy_of_Ta(NH2)2⁻_into_these_in_ωB97M-V_eV": 4.44}, {"dissociative attachment": "e⁻ + Ta(NH2)2 → Ta(NH2) + NH2⁻", "eV": {"ωB97M-V": 3.71, "PBE0-D3(BJ)": 3.78, "r²SCAN-D4": 3.75, "B2GP-PLYP-D3(BJ)": 3.81, "CCSD(T)": 3.65}, "agreement": "They agree on its sign, and span 0.16 eV (4% of ωB97M-V's).", "of_which_eV": {"zero-point": -0.17, "spin–orbit": -0.14}, "dissociation_energy_of_Ta(NH2)2⁻_into_these_in_ωB97M-V_eV": 3.94}, {"ion pair": "e⁻ + Ta(NH2)2 → Ta(NH2)⁺ + NH2⁻ + e⁻", "eV": {"ωB97M-V": 10.72, "PBE0-D3(BJ)": 10.54, "r²SCAN-D4": 10.53, "B2GP-PLYP-D3(BJ)": 10.7, "CCSD(T)": 10.65}, "agreement": "They agree on its sign, and span 0.19 eV (2% of ωB97M-V's).", "of_which_eV": {"zero-point": -0.17, "spin–orbit": 0.08}}]}], "notes": ["In ωB97M-V the lowest dissociative ionisation here is e⁻ + Ta(NH2)2 → Ta(NH2)⁺ + NH2 + 2 e⁻, at 11.39 eV. It's the lowest in the other methods too.", "In ωB97M-V the lowest dissociative attachment here is e⁻ + Ta(NH2)2 → Ta(NH2) + NH2⁻, at 3.71 eV. It's the lowest in the other methods too."]}, "structures": [{"species": "Ta(NH2)2", "spin": "doublet", "⟨S²⟩_in_ωB97M-V": 0.76, "spins_relaxed": ["doublet", "quartet"], "electronic_energies_of_other_low_spins_over_this_one_eV": {"quartet": {"ωB97M-V": 0.37, "PBE0-D3(BJ)": 0.1, "r²SCAN-D4": 0.12, "B2GP-PLYP-D3(BJ)": 0.32}}, "starts_relaxed": {"by the learned potential": 66, "by DFT": 11}, "in_ωB97X-D3(BJ)": {"parts": [{"part": "Ta", "count": 1, "Hirshfeld_charge_e": 0.24, "Hirshfeld_spin": 0.99}, {"part": "NH2", "count": 2, "distances_Å": {"Ta–N": 1.951}, "Hirshfeld_charge_e": -0.12, "Hirshfeld_spin": 0.01}], "angles_degrees": {"N–Ta–N": [137]}, "zero_point_energy_eV": 1.329, "harmonic_wavenumbers_cm⁻¹": "147 231 290 415 501 515 516 690 739 1551 1555 3474 3479 3670 3671", "atoms_Å": "Ta 0.000 0.000 0.000; N 1.718 -0.293 0.878; H 2.236 0.191 1.594; H 2.242 -1.113 0.569; N -1.444 1.308 0.103; H -2.232 1.151 -0.527; H -1.609 2.136 0.653"}}, {"species": "Ta(NH2)2⁺", "spin": "triplet", "⟨S²⟩_in_ωB97M-V": 2.01, "spins_relaxed": ["singlet", "triplet"], "electronic_energies_of_other_low_spins_over_this_one_eV": {"singlet": {"ωB97M-V": 0.0, "PBE0-D3(BJ)": 0.09, "r²SCAN-D4": 0.09, "B2GP-PLYP-D3(BJ)": 0.07, "note": "This is a mixture of spins (⟨S²⟩ is 0.80 in ωB97M-V), so the pure singlet's gap may differ much."}}, "starts_relaxed": {"by the learned potential": 44, "by DFT": 10}, "in_ωB97X-D3(BJ)": {"parts": [{"part": "Ta", "count": 1, "Hirshfeld_charge_e": 0.9, "Hirshfeld_spin": 1.95}, {"part": "NH2", "count": 2, "distances_Å": {"Ta–N": 1.913}, "Hirshfeld_charge_e": 0.05, "Hirshfeld_spin": 0.03}], "angles_degrees": {"N–Ta–N": [120]}, "zero_point_energy_eV": 1.361, "harmonic_wavenumbers_cm⁻¹": "52 170 345 542 645 669 672 747 772 1568 1576 3496 3504 3598 3601", "atoms_Å": "Ta 0.000 0.000 0.000; N 1.559 -0.156 1.098; H 1.780 0.402 1.917; H 2.308 -0.828 0.939; N -1.318 1.325 0.408; H -2.171 1.472 -0.131; H -1.294 1.984 1.179"}}, {"species": "Ta(NH2)2⁻", "spin": "triplet", "⟨S²⟩_in_ωB97M-V": 2.06, "spins_relaxed": ["singlet", "triplet", "quintet"], "electronic_energies_of_other_low_spins_over_this_one_eV": {"singlet": {"ωB97M-V": 0.33, "PBE0-D3(BJ)": 0.24, "r²SCAN-D4": -0.01, "B2GP-PLYP-D3(BJ)": 0.15, "note": "This is a mixture of spins (⟨S²⟩ is 1.00 in ωB97M-V), so the pure singlet's gap may differ much. It's probably about twice as large."}}, "starts_relaxed": {"by the learned potential": 66, "by DFT": 12}, "in_ωB97X-D3(BJ)": {"parts": [{"part": "Ta", "count": 1, "Hirshfeld_charge_e": -0.38, "Hirshfeld_spin": 2.0}, {"part": "NH2", "count": 2, "distances_Å": {"Ta–N": 2.026}, "Hirshfeld_charge_e": -0.31, "Hirshfeld_spin": 0.0}], "angles_degrees": {"N–Ta–N": [151]}, "zero_point_energy_eV": 1.253, "harmonic_wavenumbers_cm⁻¹": "103 121 149 293 317 323 372 576 636 1522 1523 3470 3474 3669 3670", "atoms_Å": "Ta 0.000 0.000 0.000; N 1.837 -0.463 0.719; H 2.526 -0.004 1.292; H 2.088 -1.446 0.606; N -1.652 1.173 -0.031; H -2.164 1.143 -0.913; H -2.033 1.899 0.554"}}], "notes_on_the_results": {"doubts": ["The singlet of Ta(NH2)2⁺ lies too close to its triplet to be sure of its spin.", "In the reference determinant of B2GP-PLYP-D3(BJ), Ta(NH2)2⁻ is a mixture of spins (⟨S²⟩ is 2.30, against 2.00 for a pure triplet), which makes B2GP-PLYP-D3(BJ) less sure.", "In the reference determinant of B2GP-PLYP-D3(BJ), Ta(NH2) is a mixture of spins (⟨S²⟩ is 2.20, against 2.00 for a pure triplet), which makes B2GP-PLYP-D3(BJ) less sure.", "The doublet of Ta(NH2)⁺ lies too close to its quartet to be sure of its spin.", "In the reference determinant of CCSD(T), Ta(NH2)2⁻ at the neutral's structure is a mixture of spins (⟨S²⟩ is 2.17, against 2.00 for a pure triplet), which makes CCSD(T) and B2GP-PLYP-D3(BJ) less sure.", "In the reference determinant of B2GP-PLYP-D3(BJ), Ta(NH2)2 at the anion's structure is a mixture of spins (⟨S²⟩ is 1.29, against 0.75 for a pure doublet), which makes B2GP-PLYP-D3(BJ) less sure."]}, "run_times": ["search over shapes, conformers and spins, with the learned potential OrbMol-v2, 2 runs (4 to 7 atoms): 22 to 28 s each on 4 vCPUs (AMD EPYC).", "ωB97X-D3(BJ) relaxations of a neutral species, with its vibrations, and its single points in four functionals and with spin–orbit coupling, and its ions at that structure, its Hartree–Fock orbitals and its dipole in small fields, in PySCF, 3 runs (3 to 7 atoms): 36 to 1,193 s each on 4 vCPUs (AMD EPYC).", "CCSD(T) in a quadruple-zeta basis, in PySCF, 6 runs (7 atoms): 239 to 618 s each on 8 vCPUs (AMD EPYC).", "search over the ions' shapes, conformers and spins, with the learned potential OrbMol-v2, 3 runs (3 to 7 atoms): 13 to 35 s each on 4 vCPUs (AMD EPYC, Intel Xeon).", "ωB97X-D3(BJ) relaxations of a cation, with its vibrations, and its single points in four functionals and with spin–orbit coupling, in PySCF, 3 runs (3 to 7 atoms): 22 to 701 s each on 4 vCPUs (AMD EPYC, Intel Xeon).", "ωB97X-D3(BJ) relaxations of an anion, with its vibrations, and its single points in four functionals and with spin–orbit coupling, in PySCF, 3 runs (3 to 7 atoms): 26 to 993 s each on 4 vCPUs (AMD EPYC, Intel Xeon).", "CCSD(T) in a quadruple-zeta basis, in PySCF, 6 runs (3 to 4 atoms): 9 to 300 s each on 4 vCPUs (AMD EPYC, Intel Xeon)."]}